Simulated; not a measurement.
{"material": "ZrO2 with Gd on 6.25% of the cation sites and compensating vacancies on 1.56% of the O sites, stress-free", "series": ["Fluorite oxides with 2 Gd on cation sites and 1 anion vacancy, in a cell of 32 formula units, stress-free: the host changes", "ZrO2 with 2 X on cation sites and 1 anion vacancy, in a cell of 32 formula units, stress-free: the element X changes", "ZrO2 with 2n Gd on cation sites and n anion vacancies, in a cell of 32 formula units, stress-free: the number n changes"], "method": "Plane-wave PAW DFT in our DFT code, with static nuclei, in a neutral periodic cell of 32 formula units, Zr30Gd2O63. Structures were searched with the learned potential PET-MAD, which also proposed the steps, and relaxed on r²SCAN+rVV10's forces at the k-point (¼, ¼, ¼). Values in r²SCAN, PBEsol and LDA are each relaxed again in that functional, on its own lattice, and HSE06's are single points on the r²SCAN+rVV10 structures. Energies, gaps and charges are taken on four k-points that include Γ, after a search for lower electronic states, which also tries spin in the main method, and in the others if the gap is narrow. A gap is between the last filled and the first empty level there, a defect's included. The smooth cutoff is centred at 570 eV, or 510 eV in HSE06. The cell's edges are free and its angles held, but for the monoclinic phase's own. The polar phase's long axis is a, its polar and spacer layers alternate along b, and its polar axis is c. Space groups are those of the pure oxides. Each phase was tested for a plateau by relaxing its atoms further, towards 0.001 eV/Å, and then its cell if they moved, and any fall of over 0.5 meV per formula unit was kept. The cations are in one fixed quasi-random arrangement. The 4f shell of Gd is held in the core. Coordinations are Hoppe's effective ones, with their weighted bond lengths. PET-MAD tried each compensating vacancy or guest anion on each site in turn, separately in each stress-free phase. The search for the tetragonal phase leans against forms in which Hf and Zr lose their eighth bond, and of two searches for a sevenfold phase, one that keeps it whole is preferred to one that half collapses. Two cells' levels are lined up by the mean electrostatic potential at their O atoms. There is no vibrational, surface or interface energy.", "known_errors": ["The checks against measurements give mean differences, for r²SCAN+rVV10 unless another method is named. Our marks were set beforehand. A value's is in brackets, and changes between compositions or stresses have to be within 50% of their size, with 80% going the right way.", "The polar phase's lattice constants, against measured ones of HfO2 with Ce, Y or Zr and of ZrO2: 0.6% off on 16 values (mark 1%). This met our marks.", "The HSE06 gap, against a film of Hf0.5Zr0.5O2: 6% too high on 1 value (mark 10%). This met our marks.", "The tetragonal phase's energy over the monoclinic's at 0 K, against the heats of that change in hot HfO2 and ZrO2: 28% too high on 2 values (mark 30%); the change is 98% off. This missed our marks.", "Whether the dopants with which one lab found a high remanent polarisation (Y, La, Sr, Ba, Nd, Sm and Er) favour polar over monoclinic HfO2, at 6.25%, more than those with a low one (Al, Ga, In, Mg, Co and Ni): 42 of 42 pairs go the right way. This met our marks. The order within either group wasn't tested.", "Which way HfO2's phases move with more Y, Sr, Ba, Mg or Ce, against experiment: 5 of 6 go the right way. This met our marks. The wrong one is Mg's.", "Other dopants weren't checked, nor the effects of vacancies or strain.", "VASP's r²SCAN+rVV10 differs by 6% on 23 energies (of 36 meV per formula unit on average).", "In undoped crystals, on 33 energies (of 47 meV per formula unit on average), the differences from the RPA are 6% for r²SCAN+rVV10, 33% for r²SCAN, 13% for PBEsol, 35% for LDA and 50% for HSE06.", "A doped cell's stress-free phases are searched twice, the second time harder. So a lower form may remain.", "Another quasi-random arrangement of the dopants changed 84 energies between phases by 24% on average, and 28 meV per formula unit at most."], "energy_over_the_polar_phase_meV_per_formula_unit": {"monoclinic (P2₁/c)": {"r²SCAN+rVV10": -22.0, "r²SCAN": -38.8, "PBEsol": -40.8, "LDA": -26.5, "HSE06": -52.3, "methods_agree_on_the_sign": "yes"}, "antipolar orthorhombic (Pbca)": {"r²SCAN+rVV10": -8.2, "r²SCAN": -4.0, "PBEsol": -5.6, "LDA": -7.9, "HSE06": -0.6, "methods_agree_on_the_sign": "too close to tell"}, "tetragonal (P4₂/nmc)": {"r²SCAN+rVV10": -2.6, "r²SCAN": 4.5, "PBEsol": -2.2, "LDA": -22.9, "HSE06": 5.7, "methods_agree_on_the_sign": "no"}}, "lowest_of_these": {"r²SCAN+rVV10": "monoclinic", "r²SCAN": "monoclinic", "PBEsol": "monoclinic", "LDA": "monoclinic", "HSE06": "monoclinic"}, "r²SCAN+rVV10_over_the_polar_phase_in_two_other_quasi_random_arrangements_searched_once_meV_per_formula_unit": [{"monoclinic": -23.3, "antipolar": -10.3, "tetragonal": -5.9}, {"monoclinic": -22.5, "antipolar": -8.1, "tetragonal": -4.2}], "changes": {"from": "ZrO2, stress-free", "the monoclinic (P2₁/c) phase's energy over the polar phase's, in meV per formula unit": {"r²SCAN+rVV10": 12.2, "r²SCAN": 11.6, "PBEsol": 11.9, "LDA": 13.0, "HSE06": 10.4, "methods_agree_on_the_sign": "yes"}, "the antipolar orthorhombic (Pbca) phase's energy over the polar phase's, in meV per formula unit": {"r²SCAN+rVV10": 5.6, "r²SCAN": 6.0, "PBEsol": 5.6, "LDA": 5.3, "HSE06": 6.8, "methods_agree_on_the_sign": "yes"}, "the tetragonal (P4₂/nmc) phase's energy over the polar phase's, in meV per formula unit": {"r²SCAN+rVV10": -29.4, "r²SCAN": -25.9, "PBEsol": -28.2, "LDA": -33.0, "HSE06": -26.0, "methods_agree_on_the_sign": "yes"}, "the polar phase's gap, in eV": {"r²SCAN+rVV10": -0.44, "r²SCAN": -0.4, "PBEsol": -0.37, "LDA": -0.38, "HSE06": -0.47, "methods_agree_on_the_sign": "yes"}, "the polar phase's last filled and first empty levels, in eV": {"HSE06": [0.01, -0.46]}}, "phases": {"polar orthorhombic (Pca2₁)": {"search": "PET-MAD relaxed 91 starts, of which 91 kept this phase, and r²SCAN+rVV10 refined 18.", "r²SCAN+rVV10": {"a_b_c_A": [5.277, 5.088, 5.124], "volume_per_cation_site_A3": 34.39, "by_element": {"Gd": {"coordination": 6.9, "bond_A": 2.323, "bader_charge_e": 2.21}, "Zr": {"coordination": 6.6, "bond_A": 2.143, "bader_charge_e": 2.69}, "O": {"coordination": 3.4, "bond_A": 2.148, "bader_charge_e": -1.35}}, "mean_anion_shifts_from_fluorite_A": {"tetragonal_along_a": 0.331, "polar_along_c": 0.26, "antipolar_along_c": 0.251}, "rms_shift_from_the_pure_phase_A": 0.13}, "r²SCAN": {"a_b_c_A": [5.292, 5.099, 5.137]}, "PBEsol": {"a_b_c_A": [5.262, 5.077, 5.111]}, "LDA": {"a_b_c_A": [5.216, 5.043, 5.073]}, "gap_eV": {"r²SCAN+rVV10": 3.96, "r²SCAN": 4.0, "PBEsol": 3.5, "LDA": 3.52, "HSE06": 5.05}, "lowest_sites_found": [{"what": "anion vacancy", "bonded_sites": ["Zr", "Zr", "Zr"], "nearest_dopant_A": 4.4}]}, "monoclinic (P2₁/c)": {"search": "PET-MAD relaxed 91 starts, of which 91 kept this phase, and r²SCAN+rVV10 refined 14.", "r²SCAN+rVV10": {"a_b_c_A": [5.331, 5.173, 5.234], "angles_deg": [90.0, 90.0, 99.1], "volume_per_cation_site_A3": 35.63, "by_element": {"Gd": {"coordination": 6.8, "bond_A": 2.298, "bader_charge_e": 2.2}, "Zr": {"coordination": 6.6, "bond_A": 2.139, "bader_charge_e": 2.68}, "O": {"coordination": 3.4, "bond_A": 2.146, "bader_charge_e": -1.34}}}, "r²SCAN": {"a_b_c_A": [5.361, 5.193, 5.233], "angles_deg": [90.0, 90.0, 99.3]}, "PBEsol": {"a_b_c_A": [5.327, 5.168, 5.218], "angles_deg": [90.0, 90.0, 99.5]}, "LDA": {"a_b_c_A": [5.275, 5.127, 5.186], "angles_deg": [90.0, 90.0, 99.4]}, "gap_eV": {"r²SCAN+rVV10": 4.09, "r²SCAN": 4.13, "PBEsol": 3.64, "LDA": 3.6, "HSE06": 5.19}, "last_filled_and_first_empty_levels'_shifts_from_the_polar_phase_eV": {"HSE06": [0.01, 0.15]}, "lowest_sites_found": [{"what": "anion vacancy", "bonded_sites": ["Zr", "Zr", "Zr"], "nearest_dopant_A": 3.6}]}, "antipolar orthorhombic (Pbca)": {"search": "PET-MAD relaxed 91 starts, of which 91 kept this phase, and r²SCAN+rVV10 refined 11.", "r²SCAN+rVV10": {"a_b_c_A": [5.277, 5.052, 5.116], "volume_per_cation_site_A3": 34.1, "by_element": {"Gd": {"coordination": 6.4, "bond_A": 2.293, "bader_charge_e": 2.19}, "Zr": {"coordination": 6.7, "bond_A": 2.147, "bader_charge_e": 2.69}, "O": {"coordination": 3.4, "bond_A": 2.151, "bader_charge_e": -1.35}}}, "r²SCAN": {"a_b_c_A": [5.286, 5.066, 5.13]}, "PBEsol": {"a_b_c_A": [5.263, 5.042, 5.103]}, "LDA": {"a_b_c_A": [5.224, 5.006, 5.062]}, "gap_eV": {"r²SCAN+rVV10": 3.83, "r²SCAN": 3.9, "PBEsol": 3.42, "LDA": 3.39, "HSE06": 4.92}, "last_filled_and_first_empty_levels'_shifts_from_the_polar_phase_eV": {"HSE06": [-0.11, -0.23]}, "lowest_sites_found": [{"what": "anion vacancy", "bonded_sites": ["Gd", "Zr", "Zr"], "nearest_dopant_A": 2.0}]}, "tetragonal (P4₂/nmc)": {"search": "PET-MAD relaxed 91 starts, of which 91 kept this phase, and r²SCAN+rVV10 refined 11.", "r²SCAN+rVV10": {"a_b_c_A": [5.187, 5.102, 5.11], "volume_per_cation_site_A3": 33.81, "by_element": {"Gd": {"coordination": 7.8, "bond_A": 2.343, "bader_charge_e": 2.22}, "Zr": {"coordination": 6.8, "bond_A": 2.158, "bader_charge_e": 2.69}, "O": {"coordination": 3.4, "bond_A": 2.168, "bader_charge_e": -1.35}}, "rms_shift_from_the_pure_phase_A": 0.13, "share_of_Hf_and_Zr_with_eight_bonds_of_those_that_vacancies_allow": 0.99}, "r²SCAN": {"a_b_c_A": [5.213, 5.113, 5.121]}, "PBEsol": {"a_b_c_A": [5.163, 5.088, 5.098]}, "LDA": {"a_b_c_A": [5.099, 5.049, 5.061]}, "gap_eV": {"r²SCAN+rVV10": 4.52, "r²SCAN": 4.54, "PBEsol": 3.95, "LDA": 3.91, "HSE06": 5.65}, "last_filled_and_first_empty_levels'_shifts_from_the_polar_phase_eV": {"HSE06": [-0.14, 0.46]}, "lowest_sites_found": [{"what": "anion vacancy", "bonded_sites": ["Zr", "Zr", "Zr", "Zr"], "nearest_dopant_A": 4.0}]}, "non-polar orthorhombic (Pbcn)": {"search": "PET-MAD relaxed 163 starts, of which 24 kept this phase, and r²SCAN+rVV10 refined 4.", "not_found": "In r²SCAN+rVV10 it relaxed to a structure nearer to the tetragonal phase. It ended 0.12 Å rms from the pure tetragonal phase, with 0 atoms over 0.7 Å from its sites, and 7% of the way to the polar phase. That end lies at +10.7 meV per formula unit from the polar phase."}}, "r²SCAN+rVV10_structure_of_the_polar_phase": {"cell_A": [[10.553, 0.0, 0.0], [0.0, 10.176, 0.0], [0.0, 0.0, 10.249]], "fractional_positions": {"Gd": "0.0070 0.0077 0.0109; 0.2364 0.5060 0.2494", "Zr": "0.0173 0.0048 0.5035; 0.0021 0.2384 0.2628; 0.9862 0.2410 0.7530; 0.0120 0.5075 0.9970; 0.0147 0.5101 0.5014; 0.9858 0.7415 0.2514; 0.9853 0.7395 0.7512; 0.2402 0.0051 0.2548; 0.2327 0.0071 0.7528; 0.2680 0.2382 0.9971; 0.2675 0.2398 0.5022; 0.2344 0.5068 0.7516; 0.2636 0.7393 0.9977; 0.2668 0.7425 0.5037; 0.5147 0.0038 0.9978; 0.5170 0.0106 0.4973; 0.4866 0.2396 0.2435; 0.4842 0.2422 0.7464; 0.5155 0.5069 0.9976; 0.5121 0.5095 0.4995; 0.4821 0.7464 0.2478; 0.4847 0.7419 0.7502; 0.7363 0.0132 0.2496; 0.7335 0.0073 0.7453; 0.7536 0.2382 0.9847; 0.7664 0.2430 0.4983; 0.7273 0.5269 0.2590; 0.7342 0.5077 0.7441; 0.7658 0.7400 0.9951; 0.7663 0.7476 0.5034", "O": "0.1457 0.1474 0.1359; 0.1219 0.1393 0.3834; 0.1353 0.1430 0.6282; 0.1188 0.1489 0.8751; 0.0469 0.4046 0.1718; 0.1680 0.3963 0.4343; 0.0644 0.4090 0.6818; 0.1811 0.4085 0.9323; 0.1226 0.6532 0.1201; 0.1115 0.6473 0.3819; 0.1367 0.6398 0.6260; 0.1158 0.6394 0.8725; 0.0692 0.9141 0.2058; 0.1893 0.9118 0.4399; 0.0666 0.9073 0.6812; 0.1862 0.9042 0.9265; 0.3879 0.0994 0.1247; 0.3714 0.1112 0.3738; 0.3862 0.1065 0.6239; 0.3671 0.1045 0.8740; 0.3391 0.3391 0.1609; 0.4266 0.3495 0.4164; 0.3178 0.3415 0.6754; 0.4330 0.3425 0.9196; 0.3923 0.6102 0.1214; 0.3715 0.6158 0.3816; 0.3853 0.6060 0.6288; 0.3652 0.6045 0.8752; 0.3160 0.8387 0.1775; 0.4333 0.8483 0.4254; 0.3189 0.8403 0.6816; 0.4346 0.8376 0.9288; 0.6339 0.1393 0.1192; 0.6204 0.1473 0.3727; 0.6358 0.1438 0.6228; 0.6118 0.1402 0.8710; 0.6046 0.3939 0.1650; 0.6779 0.4110 0.4251; 0.5669 0.4068 0.6715; 0.6788 0.4057 0.9160; 0.6319 0.6480 0.1276; 0.6169 0.6475 0.3744; 0.6341 0.6440 0.6242; 0.6145 0.6404 0.8754; 0.5709 0.9099 0.1792; 0.6852 0.9121 0.4252; 0.5680 0.9074 0.6737; 0.6821 0.9067 0.9235; 0.8726 0.1553 0.1359; 0.8715 0.1056 0.3785; 0.8861 0.1085 0.6257; 0.8561 0.1099 0.8716; 0.9184 0.3524 0.4097; 0.8190 0.3436 0.6706; 0.9237 0.3416 0.9292; 0.8741 0.6003 0.1277; 0.8643 0.6139 0.3778; 0.8842 0.6081 0.6252; 0.8628 0.5998 0.8736; 0.8273 0.8560 0.1659; 0.9329 0.8416 0.4321; 0.8179 0.8423 0.6771; 0.9290 0.8270 0.9228"}}, "run_times": ["one phase's search with PET-MAD, and its r²SCAN+rVV10 relaxations in our DFT code, 15 runs (95 atoms): 600 to 1,231 s each on 4 vCPUs (AMD EPYC).", "one phase's search with PET-MAD, and its r²SCAN+rVV10 relaxations in our DFT code, 5 runs (95 atoms): 894 to 1,762 s each on 8 vCPUs (AMD EPYC).", "tighter r²SCAN+rVV10 relaxations of the phases in our DFT code, 12 runs (95 atoms): 62 to 190 s each on 8 vCPUs (AMD EPYC, Intel Xeon).", "r²SCAN+rVV10 single points in our DFT code, with a search for lower electronic states and Bader charges (95 atoms): 928 s on 8 vCPUs (AMD EPYC).", "the phases, bands and saddle relaxed again in r²SCAN, in our DFT code, with steps from PET-MAD (95 atoms): 2,036 s on 4 vCPUs (AMD EPYC).", "tighter r²SCAN relaxations of the phases in our DFT code (95 atoms): 170 s on 8 vCPUs (AMD EPYC).", "r²SCAN single points in our DFT code, with a search for lower electronic states (95 atoms): 401 s on 8 vCPUs (AMD EPYC).", "the phases, bands and saddle relaxed again in PBEsol, in our DFT code, with steps from PET-MAD (95 atoms): 1,290 s on 4 vCPUs (AMD EPYC).", "tighter PBEsol relaxations of the phases in our DFT code (95 atoms): 139 s on 8 vCPUs (AMD EPYC).", "PBEsol single points in our DFT code, with a search for lower electronic states (95 atoms): 299 s on 8 vCPUs (AMD EPYC).", "the phases, bands and saddle relaxed again in LDA, in our DFT code, with steps from PET-MAD (95 atoms): 2,262 s on 4 vCPUs (AMD EPYC).", "tighter LDA relaxations of the phases in our DFT code (95 atoms): 99 s on 8 vCPUs (AMD EPYC).", "LDA single points in our DFT code, with a search for lower electronic states (95 atoms): 239 s on 8 vCPUs (AMD EPYC).", "HSE06 single points in our DFT code, with a search for lower electronic states (95 atoms): 62 s on one H200.", "r²SCAN+rVV10 single points in our DFT code, with a search for lower electronic states, 2 runs (95 atoms): 128 to 149 s each on 8 vCPUs (AMD EPYC)."]}